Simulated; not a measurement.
{"formula": "Rb2Mn(HPO4)(H2PO4)F2", "space_group": "P2_1", "property": "Bader charges", "method": {"name": "r²SCAN+U (U = 1.7 eV on Mn), with Bader's analysis of the density", "program": "our DFT code", "known_error": "In our tests on over 100 crystals, our DFT code's and VASP's mean charges of an element differed by 0.01 e in the median, and by about 0.3 e at most, in perchlorates, where our DFT code's match a calculation with all the electrons."}, "notes": ["Sites are numbered by element in the order of the structure's list, and are given only where an element's atoms differ by 0.05 e or more.", "A Bader charge is not an oxidation state: in a salt it's usually smaller, and in an alloy it also counts how the atoms share the space.", "Our own script averages the atoms' charges, and gives any maximum of the density on a bond between two like atoms of a non-metal or metalloid to those atoms.", "The remaining notes are on the crystal's structure and ground state.", "In our tests on oxides, the gap in r²SCAN with a U missed measured ones by 0.5 eV on average, and was about as often too wide as too narrow.", "r²SCAN+U can choose the wrong magnetic order, or give one to a crystal that really has none."], "caution": "The crystal's structure or ground state is in some doubt; see the notes after the results.", "values": {"mean_charges_e": {"Rb": 0.91, "Mn": 1.99, "H": 0.66, "P": 3.87, "O": -1.51, "F": -0.74}, "charges_of_unlike_sites_e": {"O1": -1.54, "O2": -1.51, "O3": -1.47, "O4": -1.48, "O5": -1.54, "O6": -1.54, "O7": -1.49, "O8": -1.49}, "mean_basin_volumes_Å3": {"Rb": 25.2, "Mn": 7.8, "H": 1.2, "P": 2.8, "O": 16.1, "F": 15.3}}, "structure": {"cell": {"a": 7.401, "b": 7.879, "c": 8.584, "beta": 114.71}, "sites": [["Rb", "2a", 0.1312, 0, 0.4426], ["Rb", "2a", 0.1349, 0.8265, 0.9397], ["Mn", "2a", 0.4996, 0.1606, 0.2476], ["H", "2a", 0.022, 0.658, 0.2526], ["H", "2a", 0.2891, 0.3765, 0.5659], ["H", "2a", 0.2889, 0.4488, 0.0596], ["P", "2a", 0.3168, 0.2954, 0.8637], ["P", "2a", 0.3249, 0.5224, 0.3696], ["O", "2a", 0.1561, 0.1774, 0.7436], ["O", "2a", 0.1629, 0.6426, 0.244], ["O", "2a", 0.2066, 0.428, 0.9349], ["O", "2a", 0.21, 0.3943, 0.4376], ["O", "2a", 0.4159, 0.3886, 0.7641], ["O", "2a", 0.422, 0.4336, 0.2679], ["O", "2a", 0.477, 0.2066, 0.0195], ["O", "2a", 0.4792, 0.6164, 0.5228], ["F", "2a", 0.2323, 0.1081, 0.1631], ["F", "2a", 0.233, 0.7147, 0.6651]], "relaxed_in": "r²SCAN+U (U = 1.7 eV on Mn)", "starting_structure": "a calculated one from the Materials Project"}, "ground_state": {"method": "r²SCAN+U", "program": "our DFT code", "energy_above_hull_meV_per_atom": 0, "magnetic_order": "ferromagnetic", "kind_of_order_is_decided_in_this_method": false}, "notes_on_the_results": {"notes": ["The remaining notes are on the crystal's structure and ground state.", "The magnetic order is undecided, since the lowest states are too close to rank with confidence.", "The gap depends on the order: in r²SCAN+U and on the same k-points, another state, with opposed spins and no net moment, has a gap that is 0.06 eV wider."]}, "run_times": {"this_property": ["Our DFT code, r²SCAN+U single point with Bader charges (36 atoms, 120 k-points, spin-polarised): 2.9 min on 16 vCPUs (Intel Xeon)."]}}